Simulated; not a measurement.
{"property": "capture of carriers at a defect's level", "host": "α-Al₂O₃", "formula": "Al2O3", "space_group": "R-3c", "defect": "La on a site of Al next to a vacancy of Al", "symbol": "La_Al–v_Al", "level": "(+2/+1)", "series": ["Capture at the levels of La_Al–v_Al in α-Al₂O₃", "Capture at the (+2/+1) level of La_Al in α-Al₂O₃, alone and with a neighbouring defect", "Capture at the (+2/+1) level of v_Al in α-Al₂O₃, alone and with a neighbouring defect"], "method": "Every value is calculated by DFT, and not measured, in our plane-wave PAW DFT code. Each is under its method's name: the screened hybrid HSE06; DD-r²SCAN, which is r²SCAN with a share of 1/ε∞ = 0.322 of unscreened exact exchange; the middle-range hybrid HISS; or plain r²SCAN, whose gap is too narrow. The cell has 190 sites, on r²SCAN's lattice, with one mean-value k-point and smooth cutoffs centred on 510 eV (HSE06 and HISS) and 540 eV (DD-r²SCAN and r²SCAN). Each charge's start came from a search of many sites, shapes and spins in r²SCAN and HSE06, on an earlier build. HSE06 relaxed those starts. To find two states that a downhill path joins, one charge's structure is then given the other charge and relaxed. Each method relaxed both states at those spins, and followed each along the line through the minima, with closed shells kept unpolarised. Lower electronic states were searched for at both minima's structures, and not at the other points. The points take a looser SCF tolerance than the default, which moved a test's energy by under 0.2 meV. Where the carrier leaves its orbital on the defect, the difference of the two curves is extended as a straight line. Levels have Kumagai and Oba's correction (Phys. Rev. B 89, 195205), and count from that method's own band edges. The ions beyond the cell are added, as a second vibration that a point charge displaces, to the relaxation energies, Huang–Rhys factors, light, barriers and cross-sections. Cross-sections follow Alkauskas, Yan and Van de Walle (Phys. Rev. B 90, 075202), on each method's anharmonic curves. All take HSE06's electron–phonon coupling with the bands within 26 meV of the edge, uncorrected for the cell's charge, and a point charge's Sommerfeld factor at HSE06's harmonic mean mass. That analysis is by our own code. There is no spin–orbit coupling, dispersion term, vibrational entropy or narrowing of the gap by vibrations.", "lab_check": {"result": "This kind missed most of the marks that were set before it was compared with measurements. Only its levels passed. The figures are HSE06's, mostly for Si, Ge and GaN, and no gate oxide or silicon nitride was checked.", "levels": "Passed in HSE06 and DD-r²SCAN, and missed in the other two. 55 of 57 were found, and missed by 0.13 eV on average (10% of the gap), and by up to 0.67. DD-r²SCAN's missed by 0.13, HISS's by 0.18 and r²SCAN's by 0.28. Differences within a host missed by 0.14 eV, which is 90% of their mean size, though those over 0.2 eV had the right sign in 93% of pairs. The only three in oxides (Ga₂O₃ and ZnO) were all about 0.4 eV too shallow (34 to 71% of their depth). HSE06's gaps of GaN and AlN are 8% too narrow, and the other hybrids' 5 to 16% too wide. Oxides' gaps may be further off.", "relaxation_energies": "Missed. 20 were too large by 0.17 eV on average (53% of the measured mean), as an offset and not a factor, and the other hybrids' were larger still. In GaN about 0.07 eV of that comes from how the measured ones are defined. Changes within a host were good to 28%, and those over 0.1 eV had the right sign in 96% of pairs. Ten phonon energies were 37% too low, largely as they leave out the ions beyond the cell.", "light": "Missed. All 16 energies were too low, by 0.45 eV on average (17%; DD-r²SCAN's missed by 12% and HISS's by 11%) and by up to 1.3 in ZnO, though changes over 0.2 eV within a host all had the right sign. Ten widths in GaN were within 11% on average, but their order was unreliable.", "cross_sections": "Missed badly. 30 of 44 got a value. The 16 that release under three times their relaxation energy were off by a median factor of 10, and by up to 10⁵. The other 14 were off by a median factor of about 6,000, and by up to 10¹⁰ or more, nearly all too low, as were all 7 at attractive centres.", "barriers": "Missed. The cross-sections' own had a value for only 11, which missed by 0.02 eV on average, or as much as their size. Of the 16 classical barriers on the curves, 8 were under 0.1 eV, and the rest were 0.12 to 2.3 eV. So a high barrier or a small cross-section here doesn't show that the real capture is slow."}, "known_error": "A random sample, of 69 levels of 25 defects, was repeated in HSE06 in a cell about twice as large, at one k-point. In gaps over 2 eV the levels moved by 0.3% of the gap on average, the relaxation energies by 1.5% of their mean and the barriers by 5% of theirs. In narrower gaps those were 1.3%, 7% and 27%, the last mostly in a few cases. Cross-sections typically moved under twofold, but at worst by over 10⁵ (in Ge). By the later, fuller set of those repeats, about one in nine distances between the minima, and one in seven Huang–Rhys factors, moved by 10% or more. Searching 26 crossings in all coordinates changed their barriers by about 20% of their mean, and lowered 5 by over 0.1 eV. In a small cell, VASP's HSE06 repeated 172 sums of the two relaxation energies to 0.3% of their mean in the wider gaps, and to 0.5% in the narrower. In one more it ended in another electronic state, and was 55% higher. A barrier that rests on an extended curve is rough. Searching 61 defects again, with three times the random moves, found a lower state at 7 of their 183 stable charges (4%).", "definitions": "Q is the mass-weighted distance along the straight line from the higher charge's minimum (x = 0) to the lower's (x = 1). A charge's relaxation energy is its energy at the other's structure above its own minimum. Its phonon energy is from the cell's curvature along Q about that minimum, and its Huang–Rhys factor counts the phonons in its relaxation. A barrier on the curves is the least classical energy at which the two states meet, with the carrier at its band's edge. Tunnelling or a crossing off the line can make a real activation energy far lower, and a repulsive centre's field adds to it. Marcus's is (released − λ)²/4λ, for the mean relaxation energy λ, where the two are within twofold. A capture is inverted if it releases more than the final charge's relaxation energy. Light's energies are vertical ones, between the level and that band's edge. They're given where they lie in the gap and both charges keep the carrier on the defect, and don't show that it glows. A width is at half height, for a Gaussian. It takes one vibration along the line for all those in the cell, and so is narrower than they would give wherever soft and stiff ones both take part. A cross-section is for direct capture by many phonons alone, into one final structure, and is the coefficient over √(3kT/m), with the density-of-states mass. It leaves out capture through excited or hydrogen-like states, other vibrations, Auger capture and light, so a real one can be far larger. The carrier is taken to be in its band, though many oxides trap holes by themselves. A host's atom between the sites, with an empty site beside it, has sometimes just swung aside by about 1 Å, with its bonds whole. A small v is a vacancy.", "notes_with_values_in_HSE06_unless_they_name_another_method": ["Some of these results are doubtful; see the notes after them."], "band_gap_eV": {"HSE06": 8.11, "DD-r²SCAN": 10.15, "HISS": 9.45, "r²SCAN": 7.15}, "level_above_valence_band_eV": {"HSE06": 0.86, "DD-r²SCAN": 1.95, "HISS": 1.4, "r²SCAN": 0.09}, "distance_between_the_minima_u½Å": {"HSE06": 1.9, "DD-r²SCAN": 2.66, "HISS": 2.64, "r²SCAN": 1.2}, "longest_move_of_an_atom_Å": {"HSE06": 0.12, "DD-r²SCAN": 0.19, "HISS": 0.19, "r²SCAN": 0.12}, "part_of_each_relaxation_energy_from_ions_beyond_the_cell_eV": 0.39, "states": [{"charge": 2, "net_spin_μB": 1, "structure_in_HSE06": "One La lies 0.57 Å from a 6-fold site of Al, with 10 O at 2.17 to 3.02 Å. A 6-fold site of Al is empty, 2.48 Å from the La. Of the host's other atoms, these have drawn together: O–O from 2.53 to 1.44 Å."}, {"charge": 1, "net_spin_μB": 2, "structure_in_HSE06": "One O lies between the sites, with 1 O at 1.43 Å, 2 Al at 1.85 to 2.11 Å and 1 La at 2.26 Å. One La lies 0.59 Å from a 6-fold site of Al, with 10 O at 2.18 to 3.07 Å. A 6-fold site of Al is empty, 1.69 Å from the O and 2.37 Å from the La. A 4-fold site of O is empty, 1.05 Å from the O and 1.30 Å from the La. The two empty sites are 1.97 Å apart. Those two atoms are 2.26 Å apart."}], "electron_capture": {"reaction": "La_Al–v_Al(+2) + e⁻ → La_Al–v_Al(+1)", "centre": "attractive", "energy_released_eV": {"HSE06": 7.25, "DD-r²SCAN": 8.2, "HISS": 8.04, "r²SCAN": 7.06}}, "hole_capture": {"reaction": "La_Al–v_Al(+1) + h⁺ → La_Al–v_Al(+2)", "centre": "repulsive", "energy_released_eV": {"HSE06": 0.86, "DD-r²SCAN": 1.95, "HISS": 1.4, "r²SCAN": 0.09}}, "agreement_between_methods": {"the_level_lies": {"in the gap's lower half": "HSE06, DD-r²SCAN, HISS and r²SCAN"}}, "atoms_in_HSE06": {"bonds_and_near_distances_that_change_most_Å_from_+2_to_+1": ["O2–La1 2.362 → 2.184", "O11–La1 3.308 → 3.439", "O10–La1 2.928 → 3.048", "O12–Al3 2.058 → 1.964", "Al1–O2 1.933 → 1.845", "Al2–O14 1.862 → 1.943", "O2–O4 3.962 → 4.003", "O5–O4 2.756 → 2.796", "O2–O3 2.949 → 2.983"], "shortest_distances_between_a_vacancy's_neighbours_Å": ["O–O 1.44 → 1.43 (2.53 in the perfect crystal)", "O–O 2.46 → 2.45 (2.53 in the perfect crystal)", "O–O 2.51 → 2.53 (2.73 in the perfect crystal)", "O–O 2.67 → 2.69 (2.62 in the perfect crystal)", "O–O 2.76 → 2.80 (2.53 in the perfect crystal)", "O–O 2.88 → 2.90 (2.62 in the perfect crystal)"], "columns": "atom | place at x = 0, in Å from the defect's middle | move to x = 1, in Å | moments at x = 0 and 1, in μB | Bader charges likewise", "nearest_atoms": ["La1 | -0.05 -1.17 0.43 | 0.02 0.09 -0.08 | 0.03 0.00 | 2.18 2.15", "O1 | -0.89 0.86 0.93 | 0.02 0.07 0.04 | 0.00 0.01 | -0.87 -0.88", "O2 | 0.84 -0.23 -1.55 | -0.03 -0.06 0.04 | 0.70 0.06 | -1.01 -1.54", "O3 | 1.06 2.70 -1.27 | -0.01 -0.02 -0.01 | 0.74 0.73 | -1.03 -1.04", "O4 | -0.92 2.30 0.94 | 0.00 0.06 0.00 | 0.00 0.00 | -0.86 -0.87", "O5 | 1.56 1.10 1.08 | 0.01 0.00 0.02 | 0.00 0.00 | -1.68 -1.68", "O6 | -1.90 1.28 -1.33 | 0.02 -0.01 0.00 | -0.73 0.73 | -1.04 -1.04", "O7 | 2.00 -1.70 0.93 | -0.01 -0.02 0.02 | 0.00 0.00 | -1.62 -1.64", "O8 | -0.99 -3.14 0.91 | 0.01 0.03 0.00 | 0.01 0.00 | -1.64 -1.66", "O9 | -1.48 -1.60 -1.39 | -0.03 -0.02 -0.01 | 0.00 0.00 | -1.65 -1.66", "O10 | -1.54 -1.41 2.93 | -0.01 0.00 0.03 | 0.00 0.00 | -1.71 -1.71", "Al1 | 0.06 -1.61 -2.65 | 0.02 0.02 0.05 | 0.01 0.00 | 2.59 2.59", "O11 | 0.77 -3.06 3.02 | 0.00 -0.01 0.02 | 0.00 0.00 | -1.72 -1.72", "Al2 | 2.55 -0.22 -2.18 | -0.10 0.01 0.03 | 0.01 0.00 | 2.59 2.59", "O12 | 1.68 1.06 -3.40 | 0.05 0.02 -0.09 | 0.14 0.00 | -1.62 -1.72", "O13 | -3.83 2.51 -1.28 | 0.00 0.00 0.00 | -0.12 0.11 | -1.63 -1.65", "O14 | 3.91 -0.22 -3.45 | -0.01 0.01 0.01 | 0.00 0.00 | -1.73 -1.73", "Al3 | 2.43 -0.25 -4.80 | 0.00 0.02 0.03 | 0.00 0.00 | 2.59 2.59"]}, "host_crystal": {"primitive_cell_Å": ["-4.7596 0.0000 0.0000", "2.3798 -4.1219 0.0000", "-2.3798 1.3740 4.3321"], "supercell_matrix": [[-2, -3, -1], [0, 2, -1], [3, 0, -1]], "nearest_image_Å": 12.7, "means_over_directions_in_r²SCAN": {"optical_permittivity": 3.1, "static_permittivity": 10.1, "mean_longitudinal_optical_phonon_meV": 108}, "masses_of_one_band_and_valley_in_HSE06": {"electron": {"density_of_states": 0.38, "harmonic_mean": 0.38}, "hole": {"density_of_states": 2.1, "harmonic_mean": 0.9}}}, "notes_on_the_results": {"notes_with_values_in_HSE06_unless_they_name_another_method": ["The search for starts, in HSE06 or r²SCAN, met a state well under its own lowest La_Al–v_Al(+2), at this charge or another, in which the host had rearranged further or another defect had formed. That state wasn't taken as a start.", "La_Al–v_Al(+2) has opposed moments, and may be a broken-symmetry stand-in for its true spin state.", "La_Al–v_Al(+1) is never the lowest charge (a negative U), by at least 0.32 eV: +2 and 0 are equal at 0.54 eV from the valence band's edge.", "The search for starts, in HSE06 or r²SCAN, met a state well under its own lowest La_Al–v_Al(+1), at this charge or another, in which the host had rearranged further or another defect had formed. That state wasn't taken as a start.", "When the search's La_Al–v_Al(+1), which is 0.35 eV above the lowest, was given a hole, it relaxed to a state 0.55 eV above the lowest La_Al–v_Al(+2).", "In HSE06, DD-r²SCAN, HISS and r²SCAN the carrier couldn't be followed, since in HSE06 another atom's moment also reverses between the two states, so there are no curves."]}, "run_times": ["HSE06 relaxation and search for lower electronic states in our DFT code, 4 runs (189 atoms): 32 to 46 s each on one H100.", "HSE06 in our DFT code: both charges' relaxations, the points of both curves, and the searches for lower electronic states (189 atoms): 240 s on one H100.", "HSE06 relaxation of the perfect supercell, and band edges in the primitive cell, in our DFT code (190 atoms): 22 s on one H200.", "HSE06 electron–phonon couplings with the band edges in our DFT code (189 atoms): 90 s on one H100.", "DD-r²SCAN in our DFT code: both charges' relaxations, the points of both curves, and the searches for lower electronic states (189 atoms): 324 s on one H100.", "DD-r²SCAN relaxation of the perfect supercell, and band edges in the primitive cell, in our DFT code (190 atoms): 14 s on one H200.", "HISS in our DFT code: both charges' relaxations, the points of both curves, and the searches for lower electronic states (189 atoms): 322 s on one H100.", "HISS relaxation of the perfect supercell, and band edges in the primitive cell, in our DFT code (190 atoms): 28 s on one H200.", "r²SCAN in our DFT code: both charges' relaxations, the points of both curves, and the searches for lower electronic states (189 atoms): 919 s on 32 vCPUs (Intel Xeon 6975P-C).", "r²SCAN relaxation of the perfect supercell, and band edges in the primitive cell, in our DFT code (190 atoms): 12 s on 32 vCPUs (AMD EPYC)."]}